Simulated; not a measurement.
{"formula": "La3PtIn", "space_group": "C2/m", "property": "Bader charges", "method": {"name": "r²SCAN, with Bader's analysis of the density", "program": "our DFT code", "known_error": "In our tests on over 100 crystals, our DFT code's and VASP's mean charges of an element differed by 0.01 e in the median, and by about 0.3 e at most, in perchlorates, where our DFT code's match a calculation with all the electrons."}, "notes": ["Sites are numbered by element in the order of the structure's list, and are given only where an element's atoms differ by 0.05 e or more.", "A Bader charge is not an oxidation state: in a salt it's usually smaller, and in an alloy it also counts how the atoms share the space.", "Our own script averages the atoms' charges, and gives any maximum of the density on a bond between two like atoms of a non-metal or metalloid to those atoms.", "Electrons between the atoms, as in an electride, count as an atom's unless the density has a maximum there.", "The values leave out spin–orbit coupling."], "structure": {"cell": {"a": 12.726, "b": 5.852, "c": 9.493, "beta": 113.7}, "sites": [["La", "4i", 0.109, 0, 0.2386], ["La", "4i", 0.1599, 0, 0.633], ["La", "4i", 0.3753, 0, 0.1037], ["Pt", "4i", 0.1321, 0, 0.9334], ["In", "4i", 0.3988, 0, 0.546]], "relaxed_in": "r²SCAN", "starting_structure": "a calculated one from the Alexandria database"}, "values": {"mean_charges_e": {"La": 1.18, "Pt": -1.98, "In": -1.56}, "charges_of_unlike_sites_e": {"La1": 1.2, "La2": 1.06, "La3": 1.28}, "mean_basin_volumes_Å3": {"La": 28.3, "Pt": 34.8, "In": 42.1}}, "ground_state": {"method": "r²SCAN", "program": "our DFT code", "energy_above_hull_meV_per_atom": 70, "magnetic_order": "none"}, "run_times": {"this_property": ["Our DFT code, r²SCAN single point with Bader charges (10 atoms, 288 k-points): 23 s on 16 vCPUs (Intel Xeon)."]}}